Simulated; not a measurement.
{"material": "amorphous Y₀.₇Ga₀.₃O₁.₅ on InAs", "family": "amorphous insulators on silicon, germanium and other cubic channels", "design": {"channel": "InAs", "host": "Y", "guest": "Ga", "share": 0.3, "nitrogen": 0}, "what": "one periodic stack of amorphous Y₀.₇Ga₀.₃O₁.₅ and InAs(001), with two interfaces", "formula": "Ga18In48Y42As40O102", "method": "A stack is periodic, with two abrupt interfaces on InAs(001), and has no native oxide, interlayer, hydrogen or fixed charge. Both of the channel's faces end in In. The insulator has just enough extra anions to take the electrons of the faces' cut bonds. The insulator was melted and quenched between the faces by the learned potential PET-MAD, with every mass set to 25 u, under restraints that keep the channel whole, its back bonds free of anions, the anions apart and the film unpolarised. Then r²SCAN relaxed it for up to about eight steps at one k-point, with the channel's inner planes held, and lined up the two sides by the potentials at their atoms. The insulator's edges are medians over 6 cells of the glass alone, which PET-MAD quenched and r²SCAN relaxed. They are from PBE0 with 1/ε∞ of exact exchange, in one snapshot of PET-MAD's zero-point and 300 K vibrations. The channel's edges are HSE06's at r²SCAN's lattice, with the valence edge raised as spin–orbit coupling raises r²SCAN's. The code is our DFT code, but for the channel's lattice and spin–orbit shift and the glass's ε∞, which are VASP's.", "check_against_measurements": {"summary": "This method failed its check, against internal photoemission from one group on 12 channels and photoemission from seven groups on silicon. Between channels, a change in the insulator's conduction edge over the channel's valence edge was 0.68 eV off (root mean square), where 0.5 was allowed and predicting no change gives 0.70. A change of insulator was 0.69 eV off for electrons, against 0.64, and 0.87 for holes, against 0.92. Without silica, both were about twice as far off as predicting no change. Against internal photoemission, the conduction edges of insulators other than silica lay 0.5 eV too low on silicon, on average, and 0.5 eV too high on germanium. Barriers for holes were 0.7 eV too high on average, and Al₂O₃'s and HfO₂'s on silicon 0.9 to 2.3 eV too high. Nine of the alloy channels weren't compared, SiGe among them. The channel's gap, which the barrier for electrons subtracts, is unchecked, as are the density, the permittivity and the bonds.", "properties": {}}, "caveats": ["The potential feels no long-range field, and it sets where the ions near the interface end up, and so the interface's dipole. Melting eight pairs again in r²SCAN moved their mean barriers by up to 0.7 eV, and the standard errors leave that out.", "A stack has a gap if r²SCAN gives it over 0.3 eV at its one k-point. The others are averaged in, and the mean is unsound if they are the majority.", "By our own rule, a cell is partly crystallised if its cations' strongest Bragg peak is over half a perfect crystal's. Glassy ones have 0.15 to 0.4 of it, and some lie between.", "The hybrid's gaps of these glasses can miss those of real films by about 2 eV either way. Silica's is 9.9 eV against a measured 8.9 (Afanas'ev and Stesmans, 2000)."], "this_stack": {"electron_barrier_ev": 2.614, "hole_barrier_ev": 2.683, "r2scan_gap_at_one_k_point_ev": 1.209}, "mean_of_all_stacks": {"electron_barrier_ev": 2.841, "hole_barrier_ev": 2.455, "percent_with_a_gap": 100.0}, "partly_crystallised": false, "strongest_bragg_peak_of_the_cations": 0.275, "mean_atom_of_the_channel_faces": {"bonds_to_insulator_anions": 2.125, "bonds_to_insulator_cations": 0.188, "bonds_along_the_face": 0.0, "share_with_under_four_bonds": 0.0}, "largest_force_left_ev_angstrom": 0.096, "quench_ps": 13.8, "structure_from_learned_potential": {"lattice_angstrom": [[12.219, 0.0, 0.0], [0.0, 12.219, 0.0], [0.0, 0.0, 33.658]], "sites_fractional": [["In", 0.0493, 0.0232, 0.4564], ["In", 0.2379, 0.2714, 0.4567], ["In", 0.002, 0.5098, 0.4399], ["In", 0.2301, 0.7236, 0.4535], ["In", 0.5065, 0.0157, 0.4597], ["In", 0.8172, 0.281, 0.4482], ["In", 0.5222, 0.5061, 0.4676], ["In", 0.7259, 0.7304, 0.4586], ["As", 0.1277, 0.3743, 0.4017], ["As", 0.3776, 0.1418, 0.4148], ["As", 0.1407, 0.8776, 0.4099], ["As", 0.3866, 0.6154, 0.4138], ["As", 0.6403, 0.3786, 0.4137], ["As", 0.8924, 0.1131, 0.4088], ["As", 0.6184, 0.8757, 0.4121], ["As", 0.8665, 0.6424, 0.4068], ["In", 0.9995, 0.2467, 0.3605], ["In", 0.2629, 0.0106, 0.3645], ["In", 0.0042, 0.7584, 0.3633], ["In", 0.2597, 0.5056, 0.3628], ["In", 0.5089, 0.2571, 0.3661], ["In", 0.7471, 0.996, 0.3642], ["In", 0.4984, 0.7488, 0.3649], ["In", 0.7498, 0.5022, 0.3633], ["As", 0.125, 0.125, 0.3176], ["As", 0.375, 0.375, 0.3176], ["As", 0.125, 0.625, 0.3176], ["As", 0.375, 0.875, 0.3176], ["As", 0.625, 0.125, 0.3176], ["As", 0.875, 0.375, 0.3176], ["As", 0.625, 0.625, 0.3176], ["As", 0.875, 0.875, 0.3176], ["In", 0.0, 0.0, 0.2723], ["In", 0.25, 0.25, 0.2723], ["In", 0.0, 0.5, 0.2723], ["In", 0.25, 0.75, 0.2723], ["In", 0.5, 0.0, 0.2723], ["In", 0.75, 0.25, 0.2723], ["In", 0.5, 0.5, 0.2723], ["In", 0.75, 0.75, 0.2723], ["As", 0.125, 0.375, 0.2269], ["As", 0.375, 0.125, 0.2269], ["As", 0.125, 0.875, 0.2269], ["As", 0.375, 0.625, 0.2269], ["As", 0.625, 0.375, 0.2269], ["As", 0.875, 0.125, 0.2269], ["As", 0.625, 0.875, 0.2269], ["As", 0.875, 0.625, 0.2269], ["In", 0.0, 0.25, 0.1815], ["In", 0.25, 0.0, 0.1815], ["In", 0.0, 0.75, 0.1815], ["In", 0.25, 0.5, 0.1815], ["In", 0.5, 0.25, 0.1815], ["In", 0.75, 0.0, 0.1815], ["In", 0.5, 0.75, 0.1815], ["In", 0.75, 0.5, 0.1815], ["As", 0.125, 0.125, 0.1361], ["As", 0.375, 0.375, 0.1361], ["As", 0.125, 0.625, 0.1361], ["As", 0.375, 0.875, 0.1361], ["As", 0.625, 0.125, 0.1361], ["As", 0.875, 0.375, 0.1361], ["As", 0.625, 0.625, 0.1361], ["As", 0.875, 0.875, 0.1361], ["In", 0.994, 0.0049, 0.0894], ["In", 0.2351, 0.2638, 0.0912], ["In", 0.0048, 0.4955, 0.0926], ["In", 0.2539, 0.7525, 0.0877], ["In", 0.5008, 0.9949, 0.0904], ["In", 0.7532, 0.2489, 0.0902], ["In", 0.4961, 0.5042, 0.0899], ["In", 0.7428, 0.7603, 0.0917], ["As", 0.1234, 0.3904, 0.0417], ["As", 0.3667, 0.1286, 0.0536], ["As", 0.1261, 0.888, 0.0431], ["As", 0.3853, 0.6276, 0.0372], ["As", 0.6344, 0.3856, 0.0455], ["As", 0.8671, 0.1277, 0.0387], ["As", 0.6258, 0.8765, 0.0399], ["As", 0.8785, 0.6327, 0.0546], ["In", 0.9987, 0.2553, 0.9959], ["In", 0.2265, 0.0461, 0.0027], ["In", 0.0047, 0.7416, 0.0069], ["In", 0.2383, 0.5381, 0.9887], ["In", 0.4961, 0.2542, 0.0129], ["In", 0.7079, 0.0373, 0.9937], ["In", 0.547, 0.7202, 0.9917], ["In", 0.7685, 0.5136, 0.0047], ["O", 0.1214, 0.4536, 0.8096], ["O", 0.5678, 0.123, 0.9815], ["Y", 0.0815, 0.1105, 0.6616], ["Ga", 0.9044, 0.4522, 0.6805], ["Y", 0.9277, 0.3457, 0.5375], ["Y", 0.7664, 0.517, 0.8231], ["O", 0.3941, 0.7057, 0.5994], ["O", 0.8434, 0.5176, 0.8803], ["O", 0.6283, 0.094, 0.4915], ["O", 0.1298, 0.0605, 0.7211], ["Y", 0.9987, 0.8832, 0.5615], ["Y", 0.1554, 0.3712, 0.6046], ["O", 0.072, 0.2403, 0.5667], ["Ga", 0.7459, 0.81, 0.5621], ["O", 0.1244, 0.8115, 0.6765], ["O", 0.1224, 0.291, 0.6629], ["Y", 0.5794, 0.9933, 0.7898], ["O", 0.9646, 0.8727, 0.8613], ["O", 0.7582, 0.3999, 0.5546], ["Y", 0.4693, 0.2027, 0.8374], ["Y", 0.3984, 0.3355, 0.5513], ["O", 0.5108, 0.4539, 0.5845], ["O", 0.2885, 0.4023, 0.717], ["Y", 0.5819, 0.1177, 0.6941], ["Ga", 0.0657, 0.1297, 0.7711], ["Ga", 0.1648, 0.6615, 0.6897], ["O", 0.6436, 0.9408, 0.8519], ["O", 0.1298, 0.1565, 0.484], ["Ga", 0.9803, 0.8289, 0.6604], ["O", 0.293, 0.0253, 0.9444], ["O", 0.7185, 0.1909, 0.7327], ["O", 0.6178, 0.5049, 0.779], ["Y", 0.9841, 0.1741, 0.8853], ["O", 0.3043, 0.1384, 0.5475], ["Ga", 0.1553, 0.6756, 0.9217], ["O", 0.9637, 0.94, 0.6252], ["Y", 0.1019, 0.8682, 0.7454], ["O", 0.6269, 0.1578, 0.8087], ["O", 0.401, 0.9248, 0.497], ["O", 0.879, 0.7334, 0.5667], ["O", 0.2066, 0.9784, 0.8561], ["O", 0.9445, 0.2785, 0.9374], ["O", 0.3881, 0.1576, 0.6835], ["Y", 0.0009, 0.4453, 0.916], ["Ga", 0.1518, 0.4115, 0.6953], ["O", 0.3933, 0.275, 0.9648], ["O", 0.9179, 0.4511, 0.6265], ["O", 0.0478, 0.0243, 0.9164], ["O", 0.9604, 0.9602, 0.5018], ["Y", 0.4193, 0.8501, 0.7166], ["Ga", 0.8471, 0.1971, 0.703], ["Y", 0.5301, 0.8504, 0.6197], ["O", 0.4452, 0.6182, 0.7396], ["O", 0.7727, 0.7904, 0.8914], ["O", 0.9145, 0.5469, 0.7898], ["Y", 0.5949, 0.787, 0.8748], ["Ga", 0.1513, 0.1373, 0.5389], ["O", 0.1585, 0.981, 0.5415], ["O", 0.2824, 0.9135, 0.7514], ["Y", 0.4435, 0.1281, 0.933], ["O", 0.8094, 0.9578, 0.5642], ["O", 0.1423, 0.5351, 0.66], ["O", 0.9181, 0.7785, 0.9567], ["O", 0.5872, 0.2732, 0.6499], ["O", 0.7421, 0.1923, 0.5934], ["O", 0.7161, 0.8344, 0.6229], ["Y", 0.0677, 0.6318, 0.8161], ["Y", 0.7915, 0.0136, 0.6265], ["O", 0.001, 0.217, 0.8188], ["Ga", 0.5997, 0.1762, 0.6078], ["O", 0.6788, 0.6278, 0.969], ["O", 0.4924, 0.0123, 0.7324], ["O", 0.9326, 0.8672, 0.7128], ["O", 0.4088, 0.0533, 0.8078], ["Y", 0.8968, 0.9138, 0.9186], ["O", 0.1643, 0.7951, 0.8101], ["O", 0.4977, 0.8265, 0.7816], ["Y", 0.8021, 0.164, 0.7969], ["O", 0.8261, 0.2081, 0.5068], ["O", 0.5445, 0.734, 0.6765], ["Y", 0.8206, 0.6459, 0.9267], ["Ga", 0.7885, 0.9063, 0.7264], ["O", 0.7943, 0.5391, 0.706], ["Y", 0.3323, 0.8845, 0.8167], ["O", 0.5686, 0.1413, 0.8895], ["Y", 0.2507, 0.8353, 0.6248], ["O", 0.7205, 0.9912, 0.6897], ["O", 0.3946, 0.915, 0.6577], ["O", 0.1114, 0.3037, 0.8854], ["O", 0.2999, 0.6228, 0.9289], ["Ga", 0.3132, 0.9878, 0.5351], ["O", 0.0959, 0.6724, 0.7383], ["O", 0.1211, 0.5955, 0.469], ["O", 0.306, 0.7159, 0.6831], ["O", 0.2014, 0.1956, 0.7794], ["O", 0.9165, 0.6906, 0.6601], ["Y", 0.9795, 0.375, 0.7801], ["O", 0.2034, 0.0207, 0.6286], ["O", 0.2173, 0.8181, 0.9179], ["Y", 0.7908, 0.0131, 0.5034], ["Y", 0.3598, 0.0903, 0.6194], ["O", 0.7984, 0.3513, 0.7923], ["O", 0.3381, 0.2166, 0.8845], ["O", 0.1442, 0.178, 0.979], ["O", 0.2709, 0.3755, 0.5036], ["Y", 0.2076, 0.5422, 0.523], ["O", 0.5383, 0.3703, 0.5065], ["O", 0.421, 0.5135, 0.6545], ["O", 0.806, 0.3353, 0.6839], ["Y", 0.4221, 0.4447, 0.7612], ["O", 0.6006, 0.7507, 0.5632], ["Ga", 0.3628, 0.7531, 0.9139], ["O", 0.5142, 0.201, 0.5656], ["Y", 0.9814, 0.6177, 0.5992], ["O", 0.9027, 0.1251, 0.6617], ["Y", 0.9092, 0.665, 0.7356], ["O", 0.162, 0.4376, 0.9482], ["O", 0.7007, 0.5591, 0.616], ["O", 0.0987, 0.756, 0.5947], ["O", 0.2844, 0.4837, 0.579], ["O", 0.6648, 0.5937, 0.4863], ["O", 0.7482, 0.0099, 0.9339], ["O", 0.3832, 0.3465, 0.8123], ["O", 0.5203, 0.3427, 0.7249], ["O", 0.6883, 0.6959, 0.8238], ["O", 0.8244, 0.1019, 0.8619], ["O", 0.7666, 0.9647, 0.7774], ["Ga", 0.085, 0.9106, 0.8338], ["Y", 0.4264, 0.7583, 0.5339], ["Y", 0.7366, 0.3835, 0.6198], ["Y", 0.8212, 0.8379, 0.8244], ["O", 0.9443, 0.7593, 0.7898], ["Y", 0.6541, 0.2498, 0.5264], ["O", 0.0373, 0.9901, 0.7904], ["O", 0.9249, 0.3943, 0.476], ["O", 0.4125, 0.7866, 0.8635], ["Y", 0.4131, 0.334, 0.6683], ["Ga", 0.4314, 0.6308, 0.6853], ["O", 0.571, 0.0413, 0.6297], ["Y", 0.3122, 0.0934, 0.7411], ["Y", 0.6007, 0.6839, 0.7656], ["Y", 0.2113, 0.3068, 0.8306], ["O", 0.3795, 0.9195, 0.5787], ["O", 0.8937, 0.5116, 0.9631], ["Y", 0.6909, 0.3809, 0.737], ["O", 0.0139, 0.4373, 0.7185], ["O", 0.9438, 0.2022, 0.746], ["O", 0.3203, 0.2812, 0.6132], ["Y", 0.2322, 0.2813, 0.9351], ["O", 0.7396, 0.8386, 0.5047], ["O", 0.4579, 0.5889, 0.5198], ["O", 0.0655, 0.6162, 0.8847], ["O", 0.118, 0.655, 0.9748], ["Ga", 0.4048, 0.5534, 0.6012], ["Y", 0.6291, 0.5551, 0.5512], ["O", 0.5002, 0.7798, 0.936], ["Ga", 0.1884, 0.9683, 0.9105], ["O", 0.2617, 0.7181, 0.514], ["Y", 0.7254, 0.6819, 0.6597], ["Ga", 0.6922, 0.0607, 0.884], ["O", 0.0558, 0.4849, 0.5584], ["O", 0.74, 0.7573, 0.7302]]}, "structure_after_r2scan": {"lattice_angstrom": [[12.219, 0.0, 0.0], [0.0, 12.219, 0.0], [0.0, 0.0, 33.658]], "sites_fractional": [["In", 0.0417, 0.0146, 0.456], ["In", 0.2297, 0.2659, 0.457], ["In", 0.996, 0.5048, 0.4404], ["In", 0.2251, 0.7173, 0.4538], ["In", 0.5003, 0.0083, 0.4597], ["In", 0.8154, 0.2754, 0.448], ["In", 0.5167, 0.5023, 0.4675], ["In", 0.7206, 0.7258, 0.46], ["As", 0.1244, 0.373, 0.4017], ["As", 0.3749, 0.14, 0.4153], ["As", 0.1395, 0.8734, 0.4098], ["As", 0.3838, 0.6128, 0.4136], ["As", 0.6396, 0.3761, 0.414], ["As", 0.8914, 0.1108, 0.4074], ["As", 0.6152, 0.8715, 0.4123], ["As", 0.8638, 0.6413, 0.4077], ["In", 0.9983, 0.2454, 0.3604], ["In", 0.2615, 0.0091, 0.3653], ["In", 0.0023, 0.7561, 0.3639], ["In", 0.2573, 0.5038, 0.363], ["In", 0.5083, 0.2559, 0.3667], ["In", 0.7446, 0.994, 0.3649], ["In", 0.4959, 0.7465, 0.3649], ["In", 0.7487, 0.5006, 0.3639], ["As", 0.125, 0.125, 0.3176], ["As", 0.375, 0.375, 0.3176], ["As", 0.125, 0.625, 0.3176], ["As", 0.375, 0.875, 0.3176], ["As", 0.625, 0.125, 0.3176], ["As", 0.875, 0.375, 0.3176], ["As", 0.625, 0.625, 0.3176], ["As", 0.875, 0.875, 0.3176], ["In", 0.0, 0.0, 0.2723], ["In", 0.25, 0.25, 0.2723], ["In", 0.0, 0.5, 0.2723], ["In", 0.25, 0.75, 0.2723], ["In", 0.5, 0.0, 0.2723], ["In", 0.75, 0.25, 0.2723], ["In", 0.5, 0.5, 0.2723], ["In", 0.75, 0.75, 0.2723], ["As", 0.125, 0.375, 0.2269], ["As", 0.375, 0.125, 0.2269], ["As", 0.125, 0.875, 0.2269], ["As", 0.375, 0.625, 0.2269], ["As", 0.625, 0.375, 0.2269], ["As", 0.875, 0.125, 0.2269], ["As", 0.625, 0.875, 0.2269], ["As", 0.875, 0.625, 0.2269], ["In", 0.0, 0.25, 0.1815], ["In", 0.25, 0.0, 0.1815], ["In", 0.0, 0.75, 0.1815], ["In", 0.25, 0.5, 0.1815], ["In", 0.5, 0.25, 0.1815], ["In", 0.75, 0.0, 0.1815], ["In", 0.5, 0.75, 0.1815], ["In", 0.75, 0.5, 0.1815], ["As", 0.125, 0.125, 0.1361], ["As", 0.375, 0.375, 0.1361], ["As", 0.125, 0.625, 0.1361], ["As", 0.375, 0.875, 0.1361], ["As", 0.625, 0.125, 0.1361], ["As", 0.875, 0.375, 0.1361], ["As", 0.625, 0.625, 0.1361], ["As", 0.875, 0.875, 0.1361], ["In", 0.9942, 0.0041, 0.0891], ["In", 0.236, 0.2631, 0.0909], ["In", 0.0051, 0.4952, 0.0922], ["In", 0.2541, 0.7515, 0.0872], ["In", 0.5012, 0.9944, 0.0899], ["In", 0.7526, 0.2486, 0.0899], ["In", 0.4957, 0.5048, 0.0895], ["In", 0.7421, 0.7608, 0.0913], ["As", 0.1229, 0.3882, 0.0408], ["As", 0.365, 0.1261, 0.0527], ["As", 0.1246, 0.886, 0.0423], ["As", 0.3835, 0.6265, 0.0364], ["As", 0.6322, 0.3837, 0.0449], ["As", 0.8664, 0.1261, 0.0383], ["As", 0.6256, 0.8766, 0.0387], ["As", 0.8755, 0.6302, 0.0544], ["In", 0.9975, 0.254, 0.995], ["In", 0.2243, 0.0441, 0.0017], ["In", 0.0009, 0.7384, 0.0067], ["In", 0.2352, 0.5347, 0.9878], ["In", 0.4928, 0.2532, 0.0118], ["In", 0.7058, 0.0388, 0.9926], ["In", 0.5465, 0.718, 0.9912], ["In", 0.7661, 0.5115, 0.0042], ["O", 0.1109, 0.4497, 0.808], ["O", 0.5673, 0.1246, 0.98], ["Y", 0.0723, 0.0999, 0.6609], ["Ga", 0.889, 0.4438, 0.6798], ["Y", 0.9178, 0.3397, 0.5383], ["Y", 0.7567, 0.5085, 0.823], ["O", 0.3868, 0.6955, 0.5986], ["O", 0.8409, 0.5129, 0.8789], ["O", 0.6229, 0.0871, 0.4904], ["O", 0.1194, 0.0516, 0.7204], ["Y", 0.9907, 0.8726, 0.5609], ["Y", 0.1493, 0.3561, 0.602], ["O", 0.0626, 0.2304, 0.5647], ["Ga", 0.7389, 0.802, 0.5629], ["O", 0.1154, 0.8032, 0.6765], ["O", 0.1133, 0.2843, 0.6605], ["Y", 0.5699, 0.9851, 0.7891], ["O", 0.9554, 0.8671, 0.8608], ["O", 0.7453, 0.3923, 0.5542], ["Y", 0.4575, 0.1955, 0.8356], ["Y", 0.3906, 0.3264, 0.5499], ["O", 0.506, 0.4448, 0.5827], ["O", 0.2756, 0.3976, 0.7146], ["Y", 0.571, 0.109, 0.693], ["Ga", 0.0576, 0.1239, 0.7698], ["Ga", 0.1554, 0.6548, 0.6901], ["O", 0.6402, 0.935, 0.8512], ["O", 0.1209, 0.15, 0.4821], ["Ga", 0.9722, 0.8224, 0.6603], ["O", 0.2899, 0.0207, 0.9438], ["O", 0.7076, 0.1828, 0.7317], ["O", 0.6088, 0.4971, 0.7791], ["Y", 0.978, 0.1705, 0.8848], ["O", 0.2961, 0.1296, 0.5448], ["Ga", 0.1498, 0.6718, 0.9218], ["O", 0.9581, 0.9334, 0.6248], ["Y", 0.0901, 0.8605, 0.7461], ["O", 0.6149, 0.1516, 0.8064], ["O", 0.3947, 0.9158, 0.4965], ["O", 0.8704, 0.7222, 0.5666], ["O", 0.1999, 0.9731, 0.856], ["O", 0.941, 0.2732, 0.9369], ["O", 0.3777, 0.1476, 0.6832], ["Y", 0.9974, 0.4403, 0.9148], ["Ga", 0.1383, 0.4064, 0.6927], ["O", 0.3915, 0.2745, 0.9632], ["O", 0.9016, 0.4446, 0.6259], ["O", 0.0413, 0.0196, 0.9156], ["O", 0.9495, 0.9503, 0.5], ["Y", 0.4095, 0.8395, 0.7166], ["Ga", 0.8371, 0.19, 0.7027], ["Y", 0.5212, 0.8411, 0.6199], ["O", 0.4374, 0.6102, 0.7383], ["O", 0.7666, 0.7848, 0.8913], ["O", 0.9033, 0.5419, 0.7892], ["Y", 0.5894, 0.7812, 0.8746], ["Ga", 0.1436, 0.1287, 0.5369], ["O", 0.1487, 0.9724, 0.5389], ["O", 0.2723, 0.9029, 0.7511], ["Y", 0.4397, 0.1248, 0.9323], ["O", 0.8071, 0.9483, 0.5649], ["O", 0.1278, 0.5321, 0.659], ["O", 0.9154, 0.7726, 0.9558], ["O", 0.5738, 0.2626, 0.6483], ["O", 0.7344, 0.1803, 0.5933], ["O", 0.7079, 0.828, 0.6226], ["Y", 0.0564, 0.6272, 0.8157], ["Y", 0.7859, 0.007, 0.6266], ["O", 0.0015, 0.2178, 0.8183], ["Ga", 0.5906, 0.1656, 0.6059], ["O", 0.676, 0.6239, 0.968], ["O", 0.4834, 0.0022, 0.7316], ["O", 0.9229, 0.8619, 0.7122], ["O", 0.3989, 0.0443, 0.8064], ["Y", 0.8906, 0.9083, 0.9185], ["O", 0.1537, 0.7896, 0.8105], ["O", 0.489, 0.8176, 0.7811], ["Y", 0.7906, 0.1574, 0.7959], ["O", 0.8176, 0.2037, 0.5059], ["O", 0.5356, 0.7251, 0.6752], ["Y", 0.8184, 0.6401, 0.9256], ["Ga", 0.7789, 0.8998, 0.7256], ["O", 0.7823, 0.5323, 0.7057], ["Y", 0.3229, 0.8768, 0.8164], ["O", 0.5606, 0.1337, 0.8873], ["Y", 0.2419, 0.8251, 0.6247], ["O", 0.7108, 0.9839, 0.6885], ["O", 0.3851, 0.9052, 0.6575], ["O", 0.1063, 0.2995, 0.885], ["O", 0.2952, 0.6194, 0.9287], ["Ga", 0.3042, 0.9782, 0.5344], ["O", 0.086, 0.6647, 0.7385], ["O", 0.1153, 0.591, 0.4691], ["O", 0.2972, 0.7057, 0.6823], ["O", 0.1942, 0.1887, 0.7772], ["O", 0.907, 0.6845, 0.6601], ["Y", 0.9687, 0.3707, 0.779], ["O", 0.1945, 0.0095, 0.628], ["O", 0.212, 0.8144, 0.9178], ["Y", 0.7832, 0.0084, 0.5056], ["Y", 0.3518, 0.0783, 0.62], ["O", 0.7882, 0.3444, 0.7917], ["O", 0.334, 0.2095, 0.8845], ["O", 0.1425, 0.1759, 0.9778], ["O", 0.2575, 0.3681, 0.5048], ["Y", 0.1971, 0.5355, 0.5239], ["O", 0.5229, 0.3591, 0.5024], ["O", 0.4155, 0.5032, 0.6536], ["O", 0.7918, 0.3266, 0.683], ["Y", 0.4064, 0.4374, 0.7595], ["O", 0.5935, 0.7421, 0.5635], ["Ga", 0.3574, 0.7507, 0.9142], ["O", 0.5095, 0.1948, 0.563], ["Y", 0.974, 0.6074, 0.6007], ["O", 0.8949, 0.1173, 0.662], ["Y", 0.8992, 0.6579, 0.735], ["O", 0.1574, 0.4351, 0.9472], ["O", 0.6888, 0.5523, 0.6165], ["O", 0.0903, 0.7471, 0.5941], ["O", 0.2783, 0.473, 0.5788], ["O", 0.6613, 0.587, 0.4862], ["O", 0.7447, 0.0087, 0.9328], ["O", 0.3702, 0.338, 0.8103], ["O", 0.5072, 0.3361, 0.7238], ["O", 0.68, 0.6887, 0.8237], ["O", 0.8163, 0.1036, 0.8603], ["O", 0.7568, 0.9579, 0.7766], ["Ga", 0.0769, 0.9068, 0.8344], ["Y", 0.4194, 0.7509, 0.5338], ["Y", 0.7198, 0.3757, 0.6193], ["Y", 0.8126, 0.8321, 0.8239], ["O", 0.936, 0.7559, 0.7883], ["Y", 0.6438, 0.2463, 0.5238], ["O", 0.0294, 0.986, 0.7908], ["O", 0.9197, 0.3895, 0.4767], ["O", 0.4065, 0.7831, 0.8635], ["Y", 0.4009, 0.3238, 0.6674], ["Ga", 0.4231, 0.6216, 0.6839], ["O", 0.5554, 0.0331, 0.6284], ["Y", 0.3034, 0.0824, 0.7406], ["Y", 0.5922, 0.6747, 0.7654], ["Y", 0.1974, 0.3014, 0.8284], ["O", 0.3689, 0.9089, 0.5781], ["O", 0.8895, 0.5052, 0.9621], ["Y", 0.6778, 0.3719, 0.7369], ["O", 0.0006, 0.4272, 0.7168], ["O", 0.9318, 0.1939, 0.7464], ["O", 0.3135, 0.2682, 0.6117], ["Y", 0.2296, 0.2795, 0.934], ["O", 0.7292, 0.8341, 0.5059], ["O", 0.4538, 0.5822, 0.5193], ["O", 0.0597, 0.6121, 0.8848], ["O", 0.1145, 0.6514, 0.9751], ["Ga", 0.3992, 0.5432, 0.6003], ["Y", 0.6242, 0.5514, 0.5518], ["O", 0.4964, 0.7743, 0.9356], ["Ga", 0.183, 0.9648, 0.9104], ["O", 0.2549, 0.7104, 0.5141], ["Y", 0.7167, 0.6754, 0.6596], ["Ga", 0.6866, 0.057, 0.883], ["O", 0.0478, 0.4743, 0.5591], ["O", 0.7305, 0.7505, 0.7296]]}, "definitions": "The barrier for holes is the channel's valence edge less the insulator's, and that for electrons is the insulator's conduction edge less the channel's. By our own rule, the glass's valence edge passes over one filled level for every 20 anions, which in oxides usually puts it 0.2 to 0.7 eV under the highest, and with nitrogen can put it further. Its conduction edge passes over up to as many empty levels that are spread over fewer than ten atoms.", "run_times": ["r²SCAN and HSE06 on the channel's crystal in our DFT code (8 atoms): 52 s on 16 vCPUs (AMD EPYC).", "melt, quench and vibrations of the glass with PET-MAD, 6 runs (100 atoms): 1,458 to 2,044 s each on 4 vCPUs (AMD EPYC).", "r²SCAN relaxation of the glass in our DFT code, 6 runs (100 atoms): 153 to 437 s each on 16 vCPUs (AMD EPYC, Intel Xeon).", "levels of the glass in our DFT code, once with HSE06 and twice with dielectric-dependent PBE0, 6 runs (100 atoms): 248 to 917 s each on 16 vCPUs (AMD EPYC, Intel Xeon).", "melt and quench of the insulator on the channel with PET-MAD, 10 runs (250 atoms): 782 to 4,488 s each on 16 vCPUs (AMD EPYC, Intel Xeon).", "r²SCAN relaxation of the stack in our DFT code, 10 runs (250 atoms): 292 to 782 s each on 16 vCPUs (AMD EPYC, Intel Xeon)."]}